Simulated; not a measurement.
{"step": "MoO2F2* → MoO2F* + F*", "covered_by": "Zn*, 16 in the cell, or 14.3 a nm²", "face": "Mo(110)", "about": "Part of a network of reactions for the thermal atomic layer deposition of Mo on itself. The slab was cut from the crystal at rev-vdW-DF2's lattice (a = 3.149 Å), and is 6.7 Å thick, with its lowest 50% of atoms held. In rev-vdW-DF2's tests of this slab with Cl, CO and an adatom, a finer k-mesh than the energies' moved an energy of adsorption by up to 0.03 eV (1.5%), a wider cell (where the site was the same) by 0.02 eV (0.8%), and more held layers by 0.02 eV (0.9%), where the percentages are of those energies' mean size. ", "method": "Plane-wave PAW DFT in our DFT code. rev-vdW-DF2 made the structures and vibrations, from starts that learned potentials proposed, and r²SCAN+rVV10, optB88-vdW and RPBE are single points on those structures. optB88-vdW is close kin to rev-vdW-DF2, so their agreement shows little. RPBE has no dispersion, so it binds large fragments too weakly, to the slab and to each other. A star marks what is adsorbed. Energies are electronic, with no zero-point energy unless they say so. PET-MAD ran with D3 dispersion. The slab is Mo64, with its lowest 32 atoms held, in a cell of 1.12 nm² by 25 Å, with a dipole correction. Its k-mesh is 2×2 shifted for structures and 3×3 for energies, which are extrapolated from a Gaussian smearing of 0.2 eV. Each energy had a search for lower electronic states. rev-vdW-DF2's also tested for a magnet, and the other methods have spin only where it found one. In a bond or a structure the slab's atoms are marked (s) and the layer's (l), and z is from the slab's highest atom under the layer alone. Atoms count as bonded within 1.22 times the sum of their covalent radii plus 0.1 Å, and hollows of different stacking aren't told apart. Wavenumbers are with the slab held still, so by the reduced mass the stretch of a bond to one of its atoms is too low, by up to about half where that atom is much the lighter. The layer is held still too, so the stretch of a heavy atom's bond to one of its light atoms can be several times too low. The layer serves as the surface. Its atoms stay near their places in the lowest arrangement found in which all touch the slab, and none of the slab's moves by over about 1.8 Å. Each energy is taken against that layer alone. Whatever the equation names is added to the whole layer. Whether such a layer would form, or last at a process's temperature, isn't tested here. Each reactant and product is at its lowest found, in a cell of its own with the whole layer.", "the_layer_alone_in_rev-vdW-DF2": {"copies_by_their_bonds": {"Zn to 4 Mo": 16}, "contacts_of_bonding_length_between_copies": {"Zn–Zn": 32}}, "search": "The learned potential PET-MAD began 18 scans and 40 guesses with the bonds half made, and refined the lowest. DFT tried 3 of its lowest paths, and a lower one may exist. Moves between sites are taken to be faster than the step.", "known_errors": ["Against 15 barriers of small molecules on Ru, Rh, Ir and NiAl, derived from measurements (three are those of functionals that match molecular beams, one of them RPBE), the mean absolute error was 0.41 eV (46% of the mean size) in rev-vdW-DF2, 0.50 (55%) in r²SCAN+rVV10, 0.35 (39%) in optB88-vdW and 0.16 (18%) in RPBE. On average rev-vdW-DF2 put the 7 from the gas 0.56 eV (77%) too low, the 5 splittings on the surface 0.29 eV (31%) too low and the 3 recombinations 0.28 eV (22%) too high. In rev-vdW-DF2, 29 differences between them of over 0.2 eV (0.87 on average) were 58% off, and 86% had the right sign. So rev-vdW-DF2 missed our pass mark (0.2 eV and 25%, with differences under 50% off and 85% right in sign). RPBE met it. Trends between faces are barely tested. No measured case had a halogen, a precursor or a large ligand, or was on Mo or a silicide.", "In all 26 whole reactions that were checked against tabulated enthalpies (of metal halides, carbonyls and RuO₄), all four methods put the way from the gaseous precursor to the film too far uphill, by a mean 1.6 to 1.9 eV a molecule (47% to 57% of the mean size). Their spread doesn't show this error, and how it's shared among the steps is unknown.", "That check is of clean faces. Among spectators only two values were checked, water's binding among O on Ru and CO's barrier to burning among O on Rh (with 0.44 of a layer, against the measured 0.5), and the mean absolute error was 0.18 eV (20% of the mean size) in rev-vdW-DF2, 0.33 (37%) in r²SCAN+rVV10, 0.18 (21%) in optB88-vdW and 0.27 (30%) in RPBE. These are too few for a pass.", "A lower arrangement may exist. A fragment that is no step's reactant has seldom had such a start.", "Of 161 random states and tops on covered faces, a search twice as long from another seed found one lower by over 0.1 eV for 29 (18%), by 1.12 eV at most, and only a higher one for 25. It found one for 1 of the 2 that had none.", "In 14 random cases with no spin in the narrower cells, VASP's r²SCAN+rVV10 gave the saddles' heights over their two ends within 0.008 eV of this program's on average (1.0% of their mean size), and 0.04 eV at worst."], "outcome": "The top is a saddle that was converged on DFT's forces, with a negative curvature along its mode. DFT relaxations from its two sides gave the structures before and after it. Those could stop at 0.05 eV/Å, so either may be a shelf and no true minimum.", "top_above_the_reactants_eV": {"covered": {"rev-vdW-DF2": 0.57, "r²SCAN+rVV10": 0.6, "optB88-vdW": 0.55, "RPBE": 0.51, "range": "0.09 eV, 16% of their mean size (0.05 eV without RPBE)"}, "clean": {"rev-vdW-DF2": 0.45, "r²SCAN+rVV10": 0.43, "optB88-vdW": 0.42, "RPBE": 0.48}}, "top_above_the_free_molecule_eV": {"covered": {"rev-vdW-DF2": -0.55, "r²SCAN+rVV10": -1.07, "optB88-vdW": -0.69, "RPBE": 0.55, "range": "1.62 eV, 227% of their mean size (0.52 eV without RPBE)", "signs": "differ, but only by RPBE's"}, "clean": {"rev-vdW-DF2": -3.6, "r²SCAN+rVV10": -4.11, "optB88-vdW": -3.66, "RPBE": -2.03}}, "rise_of_the_top_from_the_clean_face_eV": {"rev-vdW-DF2": 3.05, "r²SCAN+rVV10": 3.03, "optB88-vdW": 2.97, "RPBE": 2.58, "range": "0.47 eV, 16% of their mean size (0.08 eV without RPBE)", "signs": "agree"}, "rates": {"about": "By transition-state theory, at kT/h over the highest in free energy of the top and the two sides, with no tunnelling, diffusion or count of equivalent paths. Where two fragments meet, a constant is per site, and is to be multiplied by both coverages. The adsorbate's atoms vibrate harmonically on a rigid slab, with imaginary modes and those under 50 cm⁻¹ raised to that, which understates the entropy of what is loosely bound. They leave out the layer's own vibrations and the entropy of its arrangements. The products apart have no energy here, so no rise to them is counted.", "°C": [200, 300, 400], "forward": {"rev-vdW-DF2_zero_point_change_to_the_top_eV": -0.04, "rev-vdW-DF2_prefactor_over_the_top_at_300_°C_per_s": "2.6e+13", "log10_rate_constant_per_s": {"rev-vdW-DF2": [7.7, 8.8, 9.5], "r²SCAN+rVV10": [7.4, 8.5, 9.3], "optB88-vdW": [7.9, 8.9, 9.6], "RPBE": [8.4, 9.3, 10.0], "range": [1.0, 0.8, 0.7], "range_without_RPBE": [0.5, 0.4, 0.3]}}, "from_the_gas": {"about": "Of an ideal gas that is trapped at every collision, and then either leaves or takes this step, on 15 sites a nm².", "collisions_per_site_and_s_at_10_Pa": [6300.0, 5700.0, 5300.0], "log10_chance_per_collision": {"rev-vdW-DF2": [0.0, -0.1, -0.2], "r²SCAN+rVV10": [0.0, 0.0, 0.0], "optB88-vdW": [0.0, 0.0, 0.0], "RPBE": [-10.0, -8.8, -8.0], "range": [10.0, 8.8, 8.0], "range_without_RPBE": [0.0, 0.1, 0.2]}}}, "in_rev-vdW-DF2": {"apart": {"MoO2F2*": "Mo to 3 Zn; F to 1 Zn; O to 1 Zn (×2)"}, "along_the_path": {"before": {"eV_against_the_top_on_the_structures_mesh": -0.57, "parting_Mo1–F2_Å": 2.06, "bonded": "Mo to 3 Zn; F to 1 Zn; O to 1 Zn (×2)"}, "top": {"eV_against_the_top_on_the_structures_mesh": 0.0, "parting_Mo1–F2_Å": 3.14, "bonded": "Mo to 3 Zn; F to 2 Zn; O to 1 Zn (×2)"}, "after": {"eV_against_the_top_on_the_structures_mesh": -0.02, "parting_Mo1–F2_Å": 3.57, "bonded": "Mo to 3 Zn; F to 3 Zn; O to 1 Zn (×2)"}}, "at_the_top": {"bonds_to_the_slab_Å": {"Mo1–Zn(l)": [2.58, 2.99, 3.15], "F2–Zn(l)": [2.07, 2.14], "O4–Zn(l)": [2.16], "O5–Zn(l)": [2.12]}, "own_bonds_Å": {"Mo1–F3": 1.86, "Mo1–O4": 1.74, "Mo1–O5": 1.77}, "bader_charge_e": -1.29, "bader_charges_e": {"Mo1": 1.93, "F2": -0.76, "F3": -0.6, "O4": -0.91, "O5": -0.95}, "work_function_eV": {"the_layer_alone": 4.59, "with_it": 4.96}, "wavenumbers_cm-1": "59i 45 62 80 99 139 147 170 227 240 274 287 656 760 831", "structure_Å": "Mo1 0.00 0.00 4.43; F2 2.92 -0.79 3.56; F3 1.04 0.62 5.85; O4 -1.62 0.64 4.35; O5 -0.03 -1.74 4.12; Zn(l) -1.87 0.73 2.21; Zn(l) -0.93 -2.04 2.21; Zn(l) 0.88 0.89 2.18; Zn(l) 1.87 -1.92 2.19; Zn(l) 3.64 0.70 2.21"}}, "doubts": ["Some of these results are doubtful; see the notes after them."], "notes_on_the_results": {"doubts": ["On PET-MAD 37 of 112 starts of MoO2F2* on the clean face broke up, so it may split as it lands. Its state is only the lowest that stayed whole."]}, "run_times": ["a search for a fragment's layers with the learned potential PET-MAD (89 atoms): 1,170 s on 16 vCPUs (AMD EPYC).", "anneals by molecular dynamics, and relaxations with a learned potential, and not DFT (80 atoms): 114 s on one shared H100.", "relaxations with a learned potential, and not DFT (80 atoms): 1 s on one shared H100.", "rev-vdW-DF2 relaxation of a slab in our DFT code, 2 runs (80 atoms): 41 to 72 s each on 16 vCPUs (AMD EPYC, Intel Xeon).", "rev-vdW-DF2 single point on a slab in our DFT code, with a search for lower electronic states, 4 runs (80 to 85 atoms): 25 to 385 s each on 16 vCPUs (AMD EPYC, Intel Xeon).", "a search for a fragment's poses with the learned potential PET-MAD (85 atoms): 991 s on 16 vCPUs (AMD EPYC).", "a search for a step's saddles with the learned potential PET-MAD (85 atoms): 685 s on 16 vCPUs (AMD EPYC).", "rev-vdW-DF2 search for a saddle and its ends in our DFT code, with the learned potential PET-MAD choosing the steps (85 atoms): 1,184 s on 16 vCPUs (AMD EPYC).", "r²SCAN+rVV10 single point on a slab in our DFT code, with a search for lower electronic states, 2 runs (80 to 85 atoms): 216 to 550 s each on 16 vCPUs (AMD EPYC, Intel Xeon).", "optB88-vdW single point on a slab in our DFT code, with a search for lower electronic states, 2 runs (80 to 85 atoms): 76 to 200 s each on 16 vCPUs (AMD EPYC, Intel Xeon).", "RPBE single point on a slab in our DFT code, with a search for lower electronic states, 2 runs (80 to 85 atoms): 56 to 68 s each on 16 vCPUs (AMD EPYC, Intel Xeon).", "rev-vdW-DF2 force constants of an adsorbate by finite differences in our DFT code (85 atoms): 961 s on 16 vCPUs (Intel Xeon)."]}